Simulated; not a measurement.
{"formula": "K3Li2RuF9", "space_group": "P-3m1", "property": "Bader charges", "method": {"name": "r²SCAN, with Bader's analysis of the density", "program": "our DFT code", "known_error": "In our tests on over 100 crystals, our DFT code's and VASP's mean charges of an element differed by 0.01 e in the median, and by about 0.3 e at most, in perchlorates, where our DFT code's match a calculation with all the electrons."}, "notes": ["Sites are numbered by element in the order of the structure's list, and are given only where an element's atoms differ by 0.05 e or more.", "A Bader charge is not an oxidation state: in a salt it's usually smaller, and in an alloy it also counts how the atoms share the space.", "Our own script averages the atoms' charges, and gives any maximum of the density on a bond between two like atoms of a non-metal or metalloid to those atoms.", "The remaining notes are on the crystal's structure and ground state.", "r²SCAN can choose the wrong magnetic order, or give one to a crystal that really has none."], "caution": "The crystal's structure or ground state is in some doubt; see the notes after the results.", "values": {"mean_charges_e": {"K": 0.9, "Li": 0.92, "Ru": 2.17, "F": -0.74}, "charges_of_unlike_sites_e": {"F1": -0.88, "F2": -0.67}, "mean_basin_volumes_Å3": {"K": 18.0, "Li": 3.1, "Ru": 10.3, "F": 14.5}}, "structure": {"cell": {"a": 5.717, "c": 7.113}, "sites": [["K", "1a", 0, 0, 0], ["K", "2d", "1/3", "2/3", 0.2967], ["Li", "2d", "1/3", "2/3", 0.8848], ["Ru", "1b", 0, 0, 0.5], ["F", "3e", 0.5, 0, 0], ["F", "6i", 0.1615, 0.8385, 0.6506]], "relaxed_in": "r²SCAN", "starting_structure": "a calculated one from the Alexandria database"}, "ground_state": {"method": "r²SCAN", "program": "our DFT code", "energy_above_hull_meV_per_atom": 22, "magnetic_order": "ferromagnetic", "kind_of_order_is_decided_in_this_method": false}, "notes_on_the_results": {"notes": ["The remaining notes are on the crystal's structure and ground state.", "The magnetic order is undecided, since the lowest states are too close to rank with confidence.", "Without a U, the gap in r²SCAN of a compound with moments on an open d shell can be several times too narrow.", "The ground state leaves out spin–orbit coupling, which is strong on Ru, and can change or remove the moments, and with them the order and any gap."]}, "run_times": {"this_property": ["Our DFT code, r²SCAN single point with Bader charges (15 atoms, 288 k-points, spin-polarised): 23 s on 16 vCPUs (Intel Xeon)."]}}